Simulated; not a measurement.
{"series": "Capture at the (-1/-2) level of Sr_Hf in Hf₀.₅Zr₀.₅O₂ in hafnia's polar orthorhombic form, with Hf and Zr in alternate (001) planes, alone and with a neighbouring defect", "what_changes": "the neighbour", "about": "These values are gathered from the members' own records, and the series may have further members that aren't given here. A pair of members is compared in the methods that have both. The methods disagree on it if two put it in opposite orders, each by more than any stated margin, and it's otherwise too close to tell if one is within that margin. Signs are counted likewise. A percentage is null where the mean size is within the margin. Agreement between methods doesn't show that they're right.", "quantities": [{"quantity": "the level above the valence band, in eV", "methods_and_checks": ["DFT, in supercells of 120 to 224 sites, with the screened hybrid HSE06, r²SCAN with 1/ε∞ of exact exchange (DD-r²SCAN), the middle-range hybrid HISS and plain r²SCAN. Each has its own band edges and its own curves, along the line between the two charges' minima. A small v is a vacancy. HSE06's levels passed their lab check, missing 55 measured ones, mostly in Si, Ge and GaN, by 0.13 eV on average (10% of the gap), while HISS's and r²SCAN's failed it. HSE06's differences within a host missed by 0.14 eV, nearly their own mean size, its only three in oxides were about 0.4 eV too shallow, and no gate oxide or silicon nitride was checked."], "members": [{"member": "Sr_Hf", "note": "-1 is never the stable charge.", "HSE06": 1.02, "DD-r²SCAN": 1.4, "HISS": 1.49, "r²SCAN": 0.38}, {"member": "Sr_Hf–v_O", "note": "It lies on site 2 of O's 4 kinds (2 Hf and 1 Zr at a mean 2.11 Å in the crystal).", "HSE06": 4.8, "DD-r²SCAN": 5.24, "HISS": 5.5, "r²SCAN": 4.02}, {"member": "C_O–Sr_Hf", "note": "It lies on site 4 of O's 4 kinds (2 Hf and 2 Zr at a mean 2.19 Å in the crystal). Its own record has further notes.", "HSE06": 3.48, "DD-r²SCAN": 3.9, "HISS": 4.15, "r²SCAN": 2.69}, {"member": "Al_Hf–Sr_Hf", "note": "-2 is never the stable charge. Its own record has further notes.", "HSE06": 2.2, "DD-r²SCAN": 2.39, "HISS": 2.84, "r²SCAN": 1.16}, {"member": "Si_Hf–Sr_Hf", "note": "-1 is never the stable charge.", "HSE06": 1.36, "DD-r²SCAN": 1.73, "HISS": 1.83}, {"member": "Sc_Hf–Sr_Hf", "note": "-2 is never the stable charge. Its own record has further notes.", "HSE06": 1.81, "DD-r²SCAN": 1.99, "HISS": 2.37, "r²SCAN": 0.81}, {"member": "Sr_Hf–Ti_Hf", "note": "-1 is never the stable charge.", "HSE06": 1.07, "DD-r²SCAN": 1.44, "HISS": 1.54, "r²SCAN": 0.41}, {"member": "Ga_Hf–Sr_Hf", "note": "-2 is never the stable charge. Its own record has further notes.", "HSE06": 2.14, "DD-r²SCAN": 2.34, "HISS": 2.79, "r²SCAN": 1.11}, {"member": "Sr_Hf–Sr_Hf", "note": "-1 is never the stable charge. Its own record has further notes.", "HSE06": 1.09, "DD-r²SCAN": 1.47, "HISS": 1.55, "r²SCAN": 0.45}, {"member": "Sr_Hf–Y_Hf", "note": "-2 is never the stable charge. Its own record has further notes.", "HSE06": 1.66, "DD-r²SCAN": 1.83, "HISS": 2.21, "r²SCAN": 0.65}, {"member": "Sr_Hf–Y_Zr", "note": "-2 is never the stable charge. Its own record has further notes.", "HSE06": 1.61, "DD-r²SCAN": 1.76, "HISS": 2.18}, {"member": "Sr_Hf–Ta_Hf", "HSE06": 5.03, "DD-r²SCAN": 5.37, "HISS": 5.57, "r²SCAN": 4.28}]}, {"quantity": "the mean of the two charges' relaxation energies, in eV", "methods_and_checks": ["DFT, in supercells of 120 to 224 sites, with the screened hybrid HSE06, r²SCAN with 1/ε∞ of exact exchange (DD-r²SCAN), the middle-range hybrid HISS and plain r²SCAN. Each has its own band edges and its own curves, along the line between the two charges' minima. A small v is a vacancy. These missed their lab check: 20 in HSE06, mostly in GaN, were too large by 0.17 eV on average (53% of their mean), as an offset and not a factor, though changes within a host were good to 28%."], "members": [{"member": "Sr_Hf", "note": "-1 is never the stable charge. HSE06's, DD-r²SCAN's and r²SCAN's rest on an extended curve.", "HSE06": 1.45, "DD-r²SCAN": 1.52, "HISS": 1.61, "r²SCAN": 1.16}, {"member": "Sr_Hf–v_O", "note": "It lies on site 2 of O's 4 kinds (2 Hf and 1 Zr at a mean 2.11 Å in the crystal).", "HSE06": 0.84, "DD-r²SCAN": 0.86, "HISS": 0.92, "r²SCAN": 0.73}, {"member": "C_O–Sr_Hf", "note": "It lies on site 4 of O's 4 kinds (2 Hf and 2 Zr at a mean 2.19 Å in the crystal). Its own record has further notes.", "HSE06": 1.1, "DD-r²SCAN": 1.13, "HISS": 1.19, "r²SCAN": 1.02}, {"member": "Al_Hf–Sr_Hf", "note": "-2 is never the stable charge. Its own record has further notes. HSE06's, DD-r²SCAN's, HISS's and r²SCAN's rest on an extended curve. In r²SCAN the relaxation energy of Al_Hf–Sr_Hf(-1) is from a calculated point that the curves leave out, where the carrier has partly spread.", "HSE06": 3.36, "DD-r²SCAN": 3.42, "HISS": 3.89}, {"member": "Si_Hf–Sr_Hf", "note": "-1 is never the stable charge. r²SCAN's rests on an extended curve.", "HSE06": 1.5, "DD-r²SCAN": 1.55, "HISS": 1.68, "r²SCAN": 1.19}, {"member": "Sc_Hf–Sr_Hf", "note": "-2 is never the stable charge. Its own record has further notes. HSE06's, HISS's and r²SCAN's rest on an extended curve.", "HSE06": 3.26, "DD-r²SCAN": 3.33, "HISS": 3.83, "r²SCAN": 2.65}, {"member": "Sr_Hf–Ti_Hf", "note": "-1 is never the stable charge. HSE06's, DD-r²SCAN's and r²SCAN's rest on an extended curve.", "HSE06": 1.47, "DD-r²SCAN": 1.54, "HISS": 1.64, "r²SCAN": 1.19}, {"member": "Ga_Hf–Sr_Hf", "note": "-2 is never the stable charge. Its own record has further notes. HSE06's, DD-r²SCAN's, HISS's and r²SCAN's rest on an extended curve. In r²SCAN the relaxation energy of Ga_Hf–Sr_Hf(-1) is from a calculated point that the curves leave out, where the carrier has partly spread.", "HSE06": 3.36, "DD-r²SCAN": 3.42, "HISS": 3.89}, {"member": "Sr_Hf–Sr_Hf", "note": "-1 is never the stable charge. Its own record has further notes. r²SCAN's rests on an extended curve.", "HSE06": 1.36, "DD-r²SCAN": 1.44, "HISS": 1.59}, {"member": "Sr_Hf–Y_Hf", "note": "-2 is never the stable charge. Its own record has further notes. HSE06's and HISS's rest on an extended curve. In r²SCAN the relaxation energy of Sr_Hf–Y_Hf(-1) is from a calculated point that the curves leave out, where the carrier has partly spread.", "HSE06": 3.25, "DD-r²SCAN": 3.36, "HISS": 3.84}, {"member": "Sr_Hf–Y_Zr", "note": "-2 is never the stable charge. Its own record has further notes. HSE06's and HISS's rest on an extended curve.", "HSE06": 3.38, "DD-r²SCAN": 3.4, "HISS": 4.03}, {"member": "Sr_Hf–Ta_Hf", "note": "r²SCAN's rests on an extended curve.", "HSE06": 0.89, "DD-r²SCAN": 0.95, "HISS": 1.02}]}, {"quantity": "the classical barrier to capturing an electron, in eV, where the level is in the gap and the curves give one under 2.5", "methods_and_checks": ["DFT, in supercells of 120 to 224 sites, with the screened hybrid HSE06, r²SCAN with 1/ε∞ of exact exchange (DD-r²SCAN), the middle-range hybrid HISS and plain r²SCAN. Each has its own band edges and its own curves, along the line between the two charges' minima. A small v is a vacancy. These missed their lab check: half of 16 in HSE06 were 0.12 to 2.3 eV where the measured activation energy is under 0.09, so a high one doesn't show that the real capture is slow."], "members": [{"member": "Sr_Hf", "note": "-1 is never the stable charge."}, {"member": "Sr_Hf–v_O", "note": "It lies on site 2 of O's 4 kinds (2 Hf and 1 Zr at a mean 2.11 Å in the crystal).", "HSE06": 0.0, "DD-r²SCAN": 0.02, "HISS": 0.0, "r²SCAN": 0.02}, {"member": "C_O–Sr_Hf", "note": "It lies on site 4 of O's 4 kinds (2 Hf and 2 Zr at a mean 2.19 Å in the crystal). Its own record has further notes."}, {"member": "Al_Hf–Sr_Hf", "note": "-2 is never the stable charge. Its own record has further notes. HSE06's, DD-r²SCAN's, HISS's and r²SCAN's rest on an extended curve.", "HSE06": 0.03, "DD-r²SCAN": 0.0, "HISS": 0.05, "r²SCAN": 0.01}, {"member": "Si_Hf–Sr_Hf", "note": "-1 is never the stable charge."}, {"member": "Sc_Hf–Sr_Hf", "note": "-2 is never the stable charge. Its own record has further notes. HSE06's and HISS's rest on an extended curve.", "HSE06": 0.01, "HISS": 0.01}, {"member": "Sr_Hf–Ti_Hf", "note": "-1 is never the stable charge. r²SCAN's rests on an extended curve."}, {"member": "Ga_Hf–Sr_Hf", "note": "-2 is never the stable charge. Its own record has further notes. HSE06's, DD-r²SCAN's, HISS's and r²SCAN's rest on an extended curve.", "HSE06": 0.03, "DD-r²SCAN": 0.0, "HISS": 0.04, "r²SCAN": 0.01}, {"member": "Sr_Hf–Sr_Hf", "note": "-1 is never the stable charge. Its own record has further notes. r²SCAN's rests on an extended curve."}, {"member": "Sr_Hf–Y_Hf", "note": "-2 is never the stable charge. Its own record has further notes. HSE06's, DD-r²SCAN's and HISS's rest on an extended curve.", "HSE06": 0.0, "DD-r²SCAN": 0.01, "HISS": 0.0, "r²SCAN": 0.0}, {"member": "Sr_Hf–Y_Zr", "note": "-2 is never the stable charge. Its own record has further notes. HSE06's, DD-r²SCAN's and HISS's rest on an extended curve.", "HSE06": 0.01, "DD-r²SCAN": 0.0, "HISS": 0.03}, {"member": "Sr_Hf–Ta_Hf", "note": "DD-r²SCAN's and r²SCAN's rest on an extended curve.", "HSE06": 0.02, "DD-r²SCAN": 0.0, "HISS": 0.0}]}, {"quantity": "the classical barrier to capturing a hole, in eV, where the level is in the gap and the curves give one under 2.5", "methods_and_checks": ["DFT, in supercells of 120 to 224 sites, with the screened hybrid HSE06, r²SCAN with 1/ε∞ of exact exchange (DD-r²SCAN), the middle-range hybrid HISS and plain r²SCAN. Each has its own band edges and its own curves, along the line between the two charges' minima. A small v is a vacancy. These missed their lab check: half of 16 in HSE06 were 0.12 to 2.3 eV where the measured activation energy is under 0.09, so a high one doesn't show that the real capture is slow."], "members": [{"member": "Sr_Hf", "note": "-1 is never the stable charge. HSE06's, DD-r²SCAN's and r²SCAN's rest on an extended curve.", "HSE06": 0.01, "DD-r²SCAN": 0.0, "HISS": 0.0, "r²SCAN": 0.09}, {"member": "Sr_Hf–v_O", "note": "It lies on site 2 of O's 4 kinds (2 Hf and 1 Zr at a mean 2.11 Å in the crystal). HSE06's is over 2.5."}, {"member": "C_O–Sr_Hf", "note": "It lies on site 4 of O's 4 kinds (2 Hf and 2 Zr at a mean 2.19 Å in the crystal). Its own record has further notes."}, {"member": "Al_Hf–Sr_Hf", "note": "-2 is never the stable charge. Its own record has further notes.", "HSE06": 0.06, "DD-r²SCAN": 0.02, "HISS": 0.03}, {"member": "Si_Hf–Sr_Hf", "note": "-1 is never the stable charge. HSE06's, DD-r²SCAN's, HISS's and r²SCAN's rest on an extended curve.", "HSE06": 0.0, "DD-r²SCAN": 0.04, "HISS": 0.02, "r²SCAN": 0.02}, {"member": "Sc_Hf–Sr_Hf", "note": "-2 is never the stable charge. Its own record has further notes.", "DD-r²SCAN": 0.08}, {"member": "Sr_Hf–Ti_Hf", "note": "-1 is never the stable charge. HSE06's, DD-r²SCAN's, HISS's and r²SCAN's rest on an extended curve.", "HSE06": 0.01, "DD-r²SCAN": 0.0, "HISS": 0.0, "r²SCAN": 0.09}, {"member": "Ga_Hf–Sr_Hf", "note": "-2 is never the stable charge. Its own record has further notes.", "HSE06": 0.07, "DD-r²SCAN": 0.03, "HISS": 0.04}, {"member": "Sr_Hf–Sr_Hf", "note": "-1 is never the stable charge. Its own record has further notes. HSE06's, DD-r²SCAN's, HISS's and r²SCAN's rest on an extended curve.", "HSE06": 0.0, "DD-r²SCAN": 0.01, "HISS": 0.0, "r²SCAN": 0.06}, {"member": "Sr_Hf–Y_Hf", "note": "-2 is never the stable charge. Its own record has further notes."}, {"member": "Sr_Hf–Y_Zr", "note": "-2 is never the stable charge. Its own record has further notes."}, {"member": "Sr_Hf–Ta_Hf", "note": "HSE06's is over 2.5."}]}]}